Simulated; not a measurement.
{"formula": "InCrF4", "space_group": "C2/m", "property": "magnetocrystalline anisotropy and orbital moments", "method": {"name": "r²SCAN with spin–orbit coupling, in the projected form, by second variation", "program": "dft", "known_error": "On insulators with first-row d³ or high-spin d⁵ ions in our tests, it missed the measured anisotropy by up to 0.35 meV per magnetic atom. On eight of those in the DFT code, second variation missed by up to 0.13 meV, which was half of that crystal's measured value, and gave the wrong sign for one with a tiny anisotropy. r²SCAN has no unique form for spins that can tilt. On 60 random magnets with small cells, in the DFT code but with older PAW data and coarser k-meshes, the spin–orbit part in its multicollinear form, which we trust less, differed from the projected form's by a median of 21%, and had the other sign for 6. In the projected form, second variation came within 10% of self-consistent runs for 56 of the 58 of those that had both."}, "notes": ["These values belong to the calculated collinear order, which may well not be the real one, and another order would have others.", "The anisotropy is for 0 K, and includes the dipolar energy. We haven't tested the orbital moments against measurements.", "The remaining notes are on the crystal's structure and ground state.", "In our tests on five chlorides and bromides, the gap in r²SCAN with a U was up to 1.5 eV too narrow. We have tested no fluoride, whose gap may be several eV too narrow.", "r²SCAN+U+rVV10 can choose the wrong magnetic order, or give one to a crystal that really has none."], "caution": "Some of these results are doubtful; see the notes after them.", "values": {"anisotropy_constant_MJ_per_m3": 0.054, "anisotropy_energy_meV_per_magnetic_atom": 0.032, "easy_axis": "[0.06 0 1]", "hard_axis": "b", "direction_is_clear_of_the_known_error": false, "spin_magnetisation_T": 0.36, "orbital_moments_μB": {"spins along [0.06 0 1]": {"Cr": -0.025}, "spins along [1 0 0.05]": {"Cr": -0.026}}}, "structure": {"cell": {"a": 12.94, "b": 5.898, "c": 5.102, "beta": 99.91}, "sites": [["In", "4i", 0.2332, 0, 0.7016], ["Cr", "4g", 0, 0.2503, 0], ["F", "4i", 0.021, 0, 0.2473], ["F", "4i", 0.4753, 0, 0.7527], ["F", "8j", 0.1446, 0.2507, 0.9801]], "relaxed_in": "r²SCAN+U+rVV10 (U = 1 eV on Cr)", "starting_structure": "a calculated one from the Alexandria database"}, "ground_state": {"method": "r²SCAN+U+rVV10", "program": "dft", "energy_above_hull_meV_per_atom": 49, "magnetic_order": "ferromagnetic", "kind_of_order_is_decided_in_this_method": false}, "notes_on_the_results": {"notes": ["Spin–orbit coupling is added to the collinear state by second variation. In r²SCAN the spin moments within atomic spheres are Cr 2.38 μB. This calculation leaves out the U, so its moments and gap differ from the ground state's. Without spin–orbit coupling, and on a rough k-mesh, the gap is about 1.2 eV.", "The easiest direction comes out as [0.06 0 1]. Spins along [1 0 0.05] cost 0.0321 meV per magnetic atom more, and along b, the hardest, 0.0387. The barrier between the first two is K = 0.054 MJ/m³. K is less than semilocal functionals usually miss by in an insulator, so which direction is easier isn't settled.", "In meV per magnetic atom, the energy along [1 0 0.05] less that along [0.06 0 1] is made of +0.0248 from spin–orbit coupling in second variation and +0.0073 from the dipolar fields between the atoms (without a sample's shape). Half the change in each element's spin–orbit energy is In −0.0038, Cr +0.0258, F +0.0026. That splits what two elements cause together equally between them, and would add up to the first part if second order were exact.", "Orbital moments are means over a site's atoms, projected on orthogonalised (Löwdin) atomic orbitals, in second variation, and positive where parallel to the atom's spin.", "The anisotropy field 2|K|/M would be 0.370 T and the hardness 0.71, but no field, magnetic hardness or energy product is given as a value, since K's sign isn't settled.", "The dipolar part is summed over the spin density of the run without spin–orbit coupling. It leaves out each atom's field on itself, taking an atom to be all the points that lie nearest to it. With touching spheres as the atoms, it would be +0.0138 meV per magnetic atom, in place of +0.0073.", "In its projected form, r²SCAN sees the spin density only along the direction that is being tested, so a tilt of the spins away from that direction has no exchange field.", "The finest k-mesh has 384 points, with a smearing of 0.05 eV. The directions are compared by their free energies at that smearing. The PAW data and the cutoff, of 627 eV, are the defaults of the DFT code.", "The remaining notes are on the crystal's structure and ground state.", "The crystal's relaxation moved far from the starting structure.", "The crystal's relaxation began in space group P-1 with 12 atoms in the primitive cell, and ended within 0.03 Å of the higher symmetry of space group C2/m.", "Another structure of this formula, one from Alexandria in space group C2/c, lies 47 meV per atom below the crystal.", "The magnetic order is undecided, since the lowest states are too close to rank with confidence.", "The gap depends on the order: in r²SCAN+U+rVV10 and on the same k-points, another state, with opposed spins and no net moment, has a gap that is 0.18 eV wider."]}, "run_times": {"this_property": ["r²SCAN single point (12 atoms, 48 k-points, spin-polarised): 21 s on 4 vCPUs (Intel Xeon).", "NumPy and SciPy, dipolar sum over the spin density: 9 s on 4 vCPUs (Intel Xeon).", "r²SCAN single point with force-theorem magnetic anisotropy, continued from the converged state, 2 runs (12 atoms, 48 k-points, spin-polarised): 42 s and 3.0 min (384-point k-mesh for the non-self-consistent bands) on 4 vCPUs (Intel Xeon).", "Together these used 17 vCPU-minutes."]}}